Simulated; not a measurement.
{"formula": "Au2ZrIn", "space_group": "Fm-3m", "property": "relaxed structure and formation energy", "method": {"name": "r²SCAN", "program": "our DFT code", "known_error": "On alloys and other crystals with few anions or none in our tests, it missed measured formation enthalpies by 0.05 eV per atom and volumes by 1.5% on average. Its competing phases and elements may have used one too. Put on one zero, their energies agreed within 0.13 meV per atom in nine of ten, but about one magnetic run in fifty ended in another state."}, "notes": ["A learned potential took the relaxation's first steps, and DFT finished it. No distortion of lower symmetry was looked for, except any that an order of spins or orbitals brings, so the crystal may be unstable against one.", "The values with spin–orbit coupling rest on a further run, with no atom moved. All the others leave it out. In our tests on six compounds, our DFT code and VASP differed by 0.01 eV per atom on average in the coupling's effect on the formation energy.", "The hull is built from a list of measured and predicted phases of these elements, in the same method. Most of those were relaxed by a learned potential and then loosely by DFT, which in a few left the potential's cell as it was.", "In our tests the cohesive energies of 22 transition metals missed by 0.4 eV per atom on average, and a compound carries its elements' errors in proportion.", "The states at the Fermi level are averaged over about 0.1 eV.", "The formation energy is relative to fcc Au, ω-Zr (lower in r²SCAN than its usual form) and tetragonal In.", "Our list of phases has no other structure of this formula, so none was compared."], "structure": {"cell": {"a": 6.77}, "sites": [["Au", "8c", 0.25, 0.25, 0.25], ["Zr", "4a", 0, 0, 0], ["In", "4b", 0.5, 0.5, 0.5]], "relaxed_in": "r²SCAN", "before_relaxation": {"source": "a measured one from the Crystallography Open Database", "space_group": "Fm-3m", "cell": {"a": 6.73}, "sites": [["Au", "8c", 0.25, 0.25, 0.25], ["Zr", "4a", 0, 0, 0], ["In", "4b", 0.5, 0.5, 0.5]]}}, "values": {"formation_energy_eV_per_atom": -0.522, "energy_above_hull_meV_per_atom": 29, "cohesive_energy_eV_per_atom": 4.26, "band_gap_eV": 0.0, "states_at_fermi_level_per_eV_per_atom": 0.31, "unenhanced_sommerfeld_coefficient_mJ_per_K2_per_mol_of_atoms": 0.72, "density_g_per_cm3": 12.84, "volume_Å3_per_atom": 19.39, "magnetic_order": "none", "formation_energy_with_spin_orbit_eV_per_atom": -0.541, "band_gap_with_spin_orbit_eV": 0.0, "states_at_fermi_level_with_spin_orbit_per_eV_per_atom": 0.31, "dimensions_of_bonding": 3, "is_polar": false, "nearest_neighbours_Å": {"Au–In": 2.93, "Au–Zr": 2.93}, "neighbours": {"Au": "4 Zr at 2.93 Å, 4 In at 2.93 Å and 6 Au at 3.38 Å", "Zr": "8 Au at 2.93 Å and 6 In at 3.38 Å", "In": "8 Au at 2.93 Å and 6 Zr at 3.38 Å"}, "lowest_mixture_of_other_formulas": [{"formula": "ZrAu2", "space_group": "I4/mmm", "share_of_atoms": 0.5, "formation_energy_eV_per_atom": -0.637, "structure_is_from": "the Materials Project"}, {"formula": "AuIn2", "space_group": "Fm-3m", "share_of_atoms": 0.25, "formation_energy_eV_per_atom": -0.312, "structure_is_from": "the Materials Project"}, {"formula": "ZrAuIn", "space_group": "F-43m", "share_of_atoms": 0.25, "formation_energy_eV_per_atom": -0.617, "structure_is_from": "the Materials Project"}], "energy_above_that_mixture_meV_per_atom": 29}, "measured": ["Measured at an unlisted temperature: a = 6.730 Å (Marazza et al., Journal of the Less Common Metals, 1975; COD 1510438). The relaxed volume is 1.8% larger.", "Measured: volume 19.05 Å³/atom (diffraction)."], "notes_on_the_results": {"notes": ["The relaxed crystal is itself among the listed phases, one from the Materials Project, and the Materials Project or the COD lists a sample in its space group.", "No lower state came from starting with parallel spins."]}, "run_times": {"relaxation_and_ground_state": ["Our DFT code, r²SCAN single point, 4 runs (4 atoms): from 2 s (432 k-points, light settings) to 6 s (432 k-points, spin-polarised, light settings) on 4 vCPUs, summing to 14 s.", "Our DFT code, r²SCAN relaxation, 2 runs (4 atoms, 4 steps): 4 s (8×8×8 k-mesh) and 9 s (14×14×14 k-mesh) on 4 vCPUs.", "Our DFT code, r²SCAN single point with band energies (4 atoms, 8×8×8 k-mesh, bands at 108 k-points): 5 s on 4 vCPUs (Intel Xeon 6975P-C).", "Our DFT code, r²SCAN single point with density of states (4 atoms, 12×12×12 k-mesh): 6 s on 4 vCPUs (AMD EPYC 9R45).", "Our DFT code, r²SCAN+SOC single point with density of states (4 atoms, 12×12×12 k-mesh): 44 s on 4 vCPUs (AMD EPYC 7R43).", "Together these used 5.5 vCPU-minutes."]}}